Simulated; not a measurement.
{"step": "Mo(acac)3* → Mo(acac)2* + acac*", "covered_by": "acac*, 2 in the cell, or 1.1 a nm²", "abbreviations": {"acac": "acetylacetonate, C5H7O2"}, "face": "Mo(110)", "about": "Part of a network of reactions for the thermal atomic layer deposition of Mo on itself. The slab was cut from the crystal at rev-vdW-DF2's lattice (a = 3.149 Å), and is 6.7 Å thick, with its lowest 50% of atoms held. In rev-vdW-DF2's tests of this slab with Cl, CO and an adatom, a finer k-mesh than the energies' moved an energy of adsorption by up to 0.03 eV (1.5%), a wider cell (where the site was the same) by 0.02 eV (0.8%), and more held layers by 0.02 eV (0.9%), where the percentages are of those energies' mean size. ", "method": "Plane-wave PAW DFT in our DFT code. rev-vdW-DF2 made the structures and vibrations, from starts that learned potentials proposed, and r²SCAN+rVV10, optB88-vdW and RPBE are single points on those structures. optB88-vdW is close kin to rev-vdW-DF2, so their agreement shows little. RPBE has no dispersion, so it binds large fragments too weakly, to the slab and to each other. A star marks what is adsorbed. Energies are electronic, with no zero-point energy unless they say so. PET-MAD ran with D3 dispersion. The slab is Mo100, with its lowest 50 atoms held, in a cell of 1.75 nm² by 27.5 Å, with a dipole correction. Its k-mesh is 2×2 shifted for structures and 3×3 for energies, which are extrapolated from a Gaussian smearing of 0.2 eV. Each energy had a search for lower electronic states. rev-vdW-DF2's also tested for a magnet, and the other methods have spin only where it found one. In a bond or a structure the slab's atoms are marked (s) and the layer's (l), and z is from the slab's highest atom under the layer alone. Atoms count as bonded within 1.22 times the sum of their covalent radii plus 0.1 Å, and hollows of different stacking aren't told apart. Wavenumbers are with the slab held still, so by the reduced mass the stretch of a bond to one of its atoms is too low, by up to about half where that atom is much the lighter. The layer is held still too, so the stretch of a heavy atom's bond to one of its light atoms can be several times too low. The layer's copies are spectators, and whatever the equation names is added to them. Every structure has that same count, which stay whole on the slab but are arranged anew, and its energy is taken against the layer alone, as its own search arranged it, which needn't be the lowest way. What is added can squeeze the spectators into the rest of a small cell, which can cost more than on a wide face at this coverage. Only a metal atom that is added, bare or in a complex, may bond to spectators, and not if one of its ligands is their like. Any other bond to one counts as another species, and so as another step. Whether such a layer would form, or last at a process's temperature, isn't tested here. Each reactant and product is at its lowest found, in a cell of its own with the whole layer. But Mo(acac)3* was sought by landing the free molecule, so a lower form may lie behind a barrier. A path may pass through such a form, and the values still count from the given one.", "the_layer_alone_in_rev-vdW-DF2": {"copies_by_their_bonds": {"C to 1 Mo (×2); C to 2 Mo; O to 2 Mo (×2)": 2}}, "search": "The learned potential PET-MAD began 32 scans, tried tops in 112 further arrangements of the spectators, and refined the lowest. Another search began from a low pose of Mo(acac)3* that DFT had relaxed. DFT tried only the lowest few paths, and a lower one may exist. Moves between sites, of the spectators too, are taken to be faster than the step.", "known_errors": ["Against 15 barriers of small molecules on Ru, Rh, Ir and NiAl, derived from measurements (three are those of functionals that match molecular beams, one of them RPBE), the mean absolute error was 0.41 eV (46% of the mean size) in rev-vdW-DF2, 0.50 (55%) in r²SCAN+rVV10, 0.35 (39%) in optB88-vdW and 0.16 (18%) in RPBE. On average rev-vdW-DF2 put the 7 from the gas 0.56 eV (77%) too low, the 5 splittings on the surface 0.29 eV (31%) too low and the 3 recombinations 0.28 eV (22%) too high. In rev-vdW-DF2, 29 differences between them of over 0.2 eV (0.87 on average) were 58% off, and 86% had the right sign. So rev-vdW-DF2 missed our pass mark (0.2 eV and 25%, with differences under 50% off and 85% right in sign). RPBE met it. Trends between faces are barely tested. No measured case had a halogen, a precursor or a large ligand, or was on Mo or a silicide.", "In all 26 whole reactions that were checked against tabulated enthalpies (of metal halides, carbonyls and RuO₄), all four methods put the way from the gaseous precursor to the film too far uphill, by a mean 1.6 to 1.9 eV a molecule (47% to 57% of the mean size). Their spread doesn't show this error, and how it's shared among the steps is unknown.", "That check is of clean faces. Among spectators only two values were checked, water's binding among O on Ru and CO's barrier to burning among O on Rh (with 0.44 of a layer, against the measured 0.5), and the mean absolute error was 0.18 eV (20% of the mean size) in rev-vdW-DF2, 0.33 (37%) in r²SCAN+rVV10, 0.18 (21%) in optB88-vdW and 0.27 (30%) in RPBE. These are too few for a pass.", "A lower arrangement may exist. A fragment that is no step's reactant has seldom had such a start.", "Of 161 random states and tops on covered faces, a search twice as long from another seed found one lower by over 0.1 eV for 29 (18%), by 1.12 eV at most, and only a higher one for 25. It found one for 1 of the 2 that had none.", "In 14 random cases with no spin in the narrower cells, VASP's r²SCAN+rVV10 gave the saddles' heights over their two ends within 0.008 eV of this program's on average (1.0% of their mean size), and 0.04 eV at worst."], "outcome": "The top is a saddle that was converged on DFT's forces, with a negative curvature along its mode. DFT relaxations from its two sides gave the structures before and after it. Those could stop at 0.05 eV/Å, so either may be a shelf and no true minimum.", "top_above_the_reactants_eV": {"covered": {"rev-vdW-DF2": 0.67, "r²SCAN+rVV10": 0.6, "optB88-vdW": 0.67, "RPBE": 0.77, "range": "0.17 eV, 25% of their mean size (0.07 eV without RPBE)"}, "clean": {"rev-vdW-DF2": 1.02, "r²SCAN+rVV10": 1.27, "optB88-vdW": 0.94, "RPBE": 1.58}}, "top_above_the_free_molecule_eV": {"covered": {"rev-vdW-DF2": -5.44, "r²SCAN+rVV10": -5.77, "optB88-vdW": -5.21, "RPBE": 0.29, "range": "6.06 eV, 145% of their mean size (0.56 eV without RPBE)", "signs": "differ, but only by RPBE's"}, "clean": {"rev-vdW-DF2": -5.81, "r²SCAN+rVV10": -6.01, "optB88-vdW": -5.56, "RPBE": -0.41}}, "rise_of_the_top_from_the_clean_face_eV": {"rev-vdW-DF2": 0.37, "r²SCAN+rVV10": 0.24, "optB88-vdW": 0.36, "RPBE": 0.7, "range": "0.46 eV, 110% of their mean size (0.13 eV without RPBE)", "signs": "agree"}, "entrance": "PET-MAD pressed the molecule through the layer onto the slab and lifted it off in several ways, and DFT relaxed only the highest point of the lowest one or two, with the height of its centre held and springs that keep its bonds from stretching far, which can raise it. A point whose layer then moved by over 0.8 Å is passed over, so the easiest way in may be lower. It lay 5.5 Å from the slab, and at -0.24 eV against the free molecule in rev-vdW-DF2. So no clear barrier over the gas was seen, but the potential may hide one further in. The layer moved by up to 0.5 Å in that relaxation, so a point further in may lie higher.", "rates": {"about": "By transition-state theory, at kT/h over the highest in free energy of the top and the two sides, with no tunnelling, diffusion or count of equivalent paths. Where two fragments meet, a constant is per site, and is to be multiplied by both coverages. The adsorbate's atoms vibrate harmonically on a rigid slab, with imaginary modes and those under 50 cm⁻¹ raised to that, which understates the entropy of what is loosely bound. They leave out the layer's own vibrations and the entropy of its arrangements. The products apart have no energy here, so no rise to them is counted.", "°C": [200, 300, 400], "forward": {"rev-vdW-DF2_zero_point_change_to_the_top_eV": 0.0, "rev-vdW-DF2_prefactor_over_the_top_at_300_°C_per_s": "6.4e+12", "log10_rate_constant_per_s": {"rev-vdW-DF2": [5.5, 6.8, 7.8], "r²SCAN+rVV10": [6.4, 7.5, 8.3], "optB88-vdW": [5.5, 6.8, 7.7], "RPBE": [4.5, 6.0, 7.0], "range": [1.9, 1.5, 1.3], "range_without_RPBE": [0.9, 0.7, 0.6]}}, "from_the_gas": {"about": "Of an ideal gas that is trapped at every collision, and then either leaves or takes this step, on 15 sites a nm². It assumes a free way to where the path begins, which may be a ready hole in the layer, so the real chance may be orders of magnitude lower.", "collisions_per_site_and_s_at_10_Pa": [4100.0, 3700.0, 3400.0], "log10_chance_per_collision_if_the_way_in_is_free": {"rev-vdW-DF2": [0.0, 0.0, 0.0], "r²SCAN+rVV10": [0.0, 0.0, 0.0], "optB88-vdW": [0.0, 0.0, 0.0], "RPBE": [-13.7, -13.4, -13.2], "range": [13.7, 13.4, 13.2], "range_without_RPBE": [0.0, 0.0, 0.0]}}}, "in_rev-vdW-DF2": {"apart": {"Mo(acac)3*": "Mo to 4 Mo; C to 1 Mo (×4); H to 1 Mo (×3); C to 3 Mo; O to 1 Mo (×4); C to 2 Mo (×2); O to 2 Mo"}, "along_the_path": {"before": {"eV_against_the_top_on_the_structures_mesh": -0.69, "parting_Mo1–O29_Å": 2.1, "bonded": "Mo to 4 Mo; H to 1 Mo (×2); C to 3 Mo; O to 1 Mo (×4); C to 1 Mo (×3); C to 2 Mo (×3); O to 3 Mo"}, "top": {"eV_against_the_top_on_the_structures_mesh": 0.0, "parting_Mo1–O29_Å": 2.92, "bonded": "Mo to 4 Mo; C to 1 Mo (×3); H to 1 Mo (×2); C to 3 Mo; O to 1 Mo (×3); C to 2 Mo (×3); O to 3 Mo; O to 2 Mo"}, "after": {"eV_against_the_top_on_the_structures_mesh": -0.18, "parting_Mo1–O29_Å": 3.45, "bonded": "Mo to 4 Mo; C to 1 Mo (×4); H to 1 Mo (×2); C to 3 Mo (×2); O to 1 Mo (×3); O to 2 Mo; C to 2 Mo (×2); O to 3 Mo"}}, "at_the_top": {"bonds_to_the_slab_Å": {"Mo1–Mo(s)": [2.61, 2.63, 2.86, 3.05], "C2–Mo(s)": [2.69], "H3–Mo(s)": [2.13], "C6–Mo(s)": [2.6, 2.6, 2.64], "O7–Mo(s)": [2.12], "C8–Mo(s)": [2.27], "C10–Mo(s)": [2.48, 2.67], "H13–Mo(s)": [2.13], "O15–Mo(s)": [2.14], "C20–Mo(s)": [2.17], "O21–Mo(s)": [2.11, 2.15, 2.38], "C22–Mo(s)": [2.28, 2.59], "C24–Mo(s)": [2.31, 2.59], "O29–Mo(s)": [2.13, 2.33], "O43–Mo(s)": [2.22]}, "own_bonds_Å": {"C2–C6": 1.52, "Mo1–O7": 2.1, "C6–O7": 1.4, "C6–C8": 1.45, "C8–C10": 1.42, "C10–C11": 1.51, "Mo1–O15": 2.07, "C10–O15": 1.4, "C16–C20": 1.5, "C20–O21": 1.43, "C20–C22": 1.47, "C22–C24": 1.54, "C24–C25": 1.52, "C24–O29": 1.49, "C30–C34": 1.5, "Mo1–O35": 2.1, "C34–O35": 1.29, "C34–C36": 1.41, "C36–C38": 1.4, "C38–C39": 1.49, "Mo1–O43": 2.11, "C38–O43": 1.31}, "bader_charge_e": -3.2, "bader_charges_e": {"Mo1": 1.23, "C2": -0.02, "C6": 0.28, "O7": -1.08, "C8": -0.17, "C10": 0.31, "C11": -0.03, "O15": -1.07, "C16": 0.05, "C20": 0.22, "O21": -1.09, "C22": -0.27, "C24": 0.1, "C25": 0.03, "O29": -1.05, "C30": 0.02, "C34": 0.73, "O35": -1.14, "C36": -0.05, "C38": 0.64, "C39": -0.02, "O43": -1.17}, "work_function_eV": {"the_layer_alone": 4.14, "with_it": 3.3}, "wavenumbers_cm-1": "61i 41 65 89 97 110 113 128 132 149 155 170 177 182 185 195 196 199 204 217 230 240 242 251 263 264 267 276 282 293 302 306 321 326 366 385 395 400 418 423 436 453 466 473 506 508 543 551 556 570 570 619 631 654 709 716 770 772 797 807 838 885 915 927 933 935 970 979 985 993 1002 1008 1009 1010 1014 1027 1048 1057 1091 1128 1159 1178 1200 1258 1262 1280 1328 1329 1330 1336 1343 1346 1348 1369 1373 1381 1399 1404 1405 1415 1419 1420 1420 1434 1461 1479 1492 1513 2519 2520 2830 2857 2889 2891 2919 2945 2947 2982 2987 2990 2999 3013 3021 3030 3031 3038 3045 3064 3099", "to_the_nearest_spectators_Å": ["H5–H(l) 2.09", "H9–O(l) 2.21"], "structure_Å": "Mo1 0.00 0.00 1.94; C2 -2.47 3.59 2.58; H3 -3.35 3.85 1.91; H4 -2.12 4.54 2.99; H5 -2.92 2.98 3.38; C6 -1.34 2.80 1.95; O7 -1.55 1.42 2.05; C8 -0.04 3.39 2.19; H9 -0.04 4.39 2.63; C10 1.25 2.82 1.96; C11 2.43 3.55 2.55; H12 2.75 3.02 3.46; H13 3.38 3.53 1.92; H14 2.20 4.60 2.78; O15 1.48 1.45 1.95; C16 -1.15 -6.71 3.27; H17 -0.70 -6.16 4.11; H18 -0.57 -7.63 3.09; H19 -2.17 -7.03 3.56; C20 -1.22 -5.88 2.03; O21 0.03 -5.64 1.39; C22 -2.04 -4.66 1.88; H23 -2.90 -4.65 2.56; C24 -1.19 -3.38 1.81; C25 -0.45 -3.20 3.13; H26 0.25 -4.02 3.30; H27 0.13 -2.26 3.14; H28 -1.18 -3.17 3.96; O29 -1.97 -2.13 1.58; C30 0.49 0.11 6.31; H31 -0.35 -0.53 6.60; H32 1.34 -0.09 6.98; H33 0.16 1.15 6.42; C34 0.84 -0.15 4.86; O35 -0.09 0.15 4.02; C36 2.10 -0.66 4.52; H37 2.82 -0.75 5.34; C38 2.56 -1.03 3.26; C39 4.00 -1.36 3.03; H40 4.54 -1.56 3.97; H41 4.09 -2.22 2.34; H42 4.49 -0.51 2.52; O43 1.79 -1.10 2.20; Mo(s) -1.73 1.13 -0.05; Mo(s) -0.81 -1.47 -0.09; Mo(s) 1.07 1.18 -0.13; Mo(s) 1.89 -1.41 0.01; Mo(s) -2.65 3.72 -0.10; Mo(s) 0.07 3.66 -0.06; Mo(s) 2.85 3.70 -0.14; Mo(s) -1.74 -6.43 0.00; Mo(s) 1.07 -6.64 -0.15; Mo(s) 0.14 -4.00 0.01; Mo(s) -2.70 -4.01 -0.21; Mo(s) -3.48 -1.47 -0.06; H(l) -4.75 2.34 2.58; O(l) 0.39 6.30 1.63"}}, "notes": ["The two faces' tops are bound in unlike ways, so their difference includes a change of path."], "run_times": ["a search for a fragment's layers with the learned potential PET-MAD (212 atoms): 4,289 s on 16 vCPUs (AMD EPYC).", "anneals by molecular dynamics, and relaxations with a learned potential, and not DFT (128 atoms): 132 s on one shared H100.", "relaxations with a learned potential, and not DFT (128 atoms): 2 s on one shared H100.", "rev-vdW-DF2 relaxation of a slab in our DFT code, 5 runs (128 atoms): 343 to 617 s each on 16 vCPUs (AMD EPYC).", "a run of our DFT code that needed more memory, 2 runs (128 to 171 atoms): 358 to 581 s each on 16 vCPUs (AMD EPYC, Intel Xeon).", "rev-vdW-DF2 single point on a slab in our DFT code, with a search for lower electronic states, 2 runs (128 to 171 atoms): 346 to 495 s each on 32 vCPUs (AMD EPYC).", "a search for a fragment's poses with the learned potential PET-MAD (143 atoms): 2,936 s on 16 vCPUs (AMD EPYC).", "a search for a step's saddles with the learned potential PET-MAD, 4 runs (143 to 171 atoms): 4,271 to 6,804 s each on 16 vCPUs (Intel Xeon).", "a search for a fragment's poses among spectators with the learned potential PET-MAD (171 atoms): 3,036 s on 16 vCPUs (Intel Xeon).", "rev-vdW-DF2 search for a saddle and its ends in our DFT code, with the learned potential PET-MAD choosing the steps, 4 runs (171 atoms): 1,768 to 15,978 s each on 16 vCPUs (AMD EPYC, Intel Xeon).", "r²SCAN+rVV10 single point on a slab in our DFT code, with a search for lower electronic states, 2 runs (128 to 171 atoms): 421 to 466 s each on 16 vCPUs (AMD EPYC).", "optB88-vdW single point on a slab in our DFT code, with a search for lower electronic states, 2 runs (128 to 171 atoms): 161 to 195 s each on 16 vCPUs (AMD EPYC).", "RPBE single point on a slab in our DFT code, with a search for lower electronic states, 2 runs (128 to 171 atoms): 145 to 191 s each on 16 vCPUs (AMD EPYC, Intel Xeon).", "rev-vdW-DF2 single point on a slab in our DFT code, with a search for lower electronic states (128 atoms): 111 s on 16 vCPUs (AMD EPYC).", "rev-vdW-DF2 force constants of an adsorbate by finite differences in our DFT code, 8 runs (171 atoms): 1,363 to 3,055 s each on 16 vCPUs (AMD EPYC, Intel Xeon)."]}